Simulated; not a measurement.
{"formula": "Na2Ba2UO2S4", "space_group": "P-1", "property": "point defect", "of": {"defect": "Na vacancy"}, "method": {"name": "HSE06 supercell at one k-point, with the atoms held where r²SCAN left them after a search in PBEsol, and corrected for its size", "program": "VASP 6.6.1, with our DFT code for the band gap and the permittivities, and pydefect 0.10.1 for the correction", "known_error": "This sort of defect wasn't checked systematically, but donors' levels deeper than 0.1 eV were 0.3 eV from measured ones on average, and anion vacancies' 0.5 eV; it binds localised holes less deeply than our study in r²SCAN, by up to 2 eV in the widest gaps."}, "notes": ["Charges from +1 to −1 were calculated, in a supercell of 55 atoms whose images lie 10.6 Å apart. There, at one mean-value k-point, away from Γ, VASP relaxed eight defect structures with PBEsol, and then, with r²SCAN, the best at each charge that the defect held. A relaxation stops, often at its first step in the second functional, once it is predicted to gain under 4 meV more in the first or 8 meV in the second, and that gain is counted. One that runs out of steps may have up to 50 meV left. The size correction (after Kumagai and Oba) uses a static permittivity of 10.6 to 15.3 by axis.", "The remaining notes are on the crystal's structure and ground state.", "The gap in r²SCAN is typically 20 to 30% too narrow, by our tests."], "caution": "Some of these results are doubtful; see the notes after them.", "values": {"host_band_gap_eV": 2.56, "stable_charges": [0, -1], "further_charges_may_be_stable": true, "transition_levels": [{"charges": "0/-1", "above_valence_band_eV": 0.43, "below_conduction_band_eV": 2.13}]}, "structure": {"cell": {"a": 6.394, "b": 6.744, "c": 6.793, "alpha": 81.21, "beta": 67.13, "gamma": 72.77}, "sites": [["Na", "2i", 0.1291, 0.4063, 0.2104], ["Ba", "2i", 0.4187, 0.8095, 0.3247], ["U", "1a", 0, 0, 0], ["O", "2i", 0.2353, 0.0845, 0.0445], ["S", "2i", 0.1016, 0.1988, 0.6177], ["S", "2i", 0.319, 0.6576, 0.8196]], "relaxed_in": "r²SCAN", "starting_structure": "a measured one from the Crystallography Open Database"}, "ground_state": {"method": "r²SCAN", "program": "our DFT code", "energy_above_hull_meV_per_atom": 0, "magnetic_order": "none"}, "notes_on_the_results": {"notes": ["VASP then ran HSE06 on two of the defect's structures and on the perfect cell, with the atoms held. Those are the states that were stable in r²SCAN or might become so, and the hybrid hasn't tested any other charge. The valence-band top is the perfect cell's highest level, moved by r²SCAN's step from its k-point to the true top, and the gap of 2.6 eV is HSE06's by our DFT code. These values leave out spin–orbit coupling, which narrows the ground state's gap by 0.07 eV.", "As the Fermi level rises through the gap, the defect's charge goes from 0 to −1. (0/−1) lies 0.43 eV above the valence-band top and 2.13 eV below the conduction-band bottom. No positive state was found to be stable in the gap (but no starting structure put a second hole into the first one's distortion).", "Counting from the valence-band top, the study from r²SCAN's energies, in the same gap, has (0/−1) at 0.64 eV. That study's energy at a charge of 0 isn't plain r²SCAN's, whose self-interaction tends to spread a carrier. The trapped hole's energy is taken from its orbital, as calculated in the same structure without that carrier.", "At a charge of −1, its nearest O (at first 2.39 Å away) moves about 0.1 Å outwards, and its 2 nearest S (at first 2.81 to 2.87 Å away) move about 0.05 Å outwards. At a charge of 0, with one unpaired electron and 83% of the atoms' spin on two S, its nearest O (at first 2.39 Å away) moves about 0.05 Å outwards, and its 2 nearest S (at first 2.81 to 2.87 Å away) move about 0.1 Å outwards.", "With self-interaction taken out, the study in r²SCAN traps a hole 0.64 eV from the valence-band top, at a charge of 0. Methods can differ by half an eV or more on such a carrier, even on one structure.", "Much of the conduction-band bottom lies on U, whose 5f levels r²SCAN misplaces, so the defect's levels are less sure than usual.", "HSE06 often makes so wide a gap too narrow, by a few tenths of an eV or, in the widest, by over 2 eV, so levels may lie further from one edge or both than is given, and one just inside the true gap may be missed."]}, "run_times": {"this_property": ["Our DFT code, r²SCAN single point (11 atoms, 36 k-points): 7 s on 4 vCPUs (AMD EPYC).", "Our DFT code, HSE06 single point with band energies (11 atoms, 75 k-points, bands at 4 k-points): 3.0 min on 32 vCPUs (AMD EPYC).", "Our DFT code, r²SCAN single point with band energies (11 atoms, 80 k-points, bands at 4 k-points): 20 s on 4 vCPUs (AMD EPYC).", "Our DFT code, r²SCAN DFPT Γ-point phonons, permittivity and Born charges with their ground state (11 atoms, 120 k-points, 288-point k-mesh for the field's response in a reduced basis, 8×8×8 k-mesh for the sum of the electric susceptibility): 7.3 min on 16 vCPUs (AMD EPYC).", "pydefect, finite-size charge corrections, 17 runs: 2 to 3 s each on 4 vCPUs, summing to 39 s.", "Its runs, timed or not, include those on the perfect crystal, and the semilocal search for the defect's structures."]}}